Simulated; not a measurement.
{"material": "amorphous Ni₆₁Au₂₂B₁₇", "nominal_atomic_percent": {"Au": 22.0, "B": 17.0, "Ni": 61.0}, "how_its_cells_were_made": "The learned potential PET-MAD-S 1.6 cooled 6 melts of about 100 atoms (starting temperature 3600 to 4000 K) at 98 to 110 K/ps, with its pressure corrected to DFT's, to 45% of their starting temperature, and then to 300 K in a few ps. VASP, in r²SCAN at one k-point, without spin, then relaxed each glass's atoms and volume at 0 K. So fast a quench leaves more disorder than a real glass has, and the composition may really crystallise or unmix.", "caution": "Some of these results are doubtful; see the notes after them.", "cell": "Number 5 of 6. One cell's values scatter about the glass's.", "atoms_in_the_cell": {"Au": 21, "B": 17, "Ni": 60}, "structure": {"method": "A learned potential's quench, relaxed in r²SCAN by VASP.", "cubic_cell_side_angstrom": 10.408, "positions_angstrom": {"Au": [[10.32, 2.11, 9.94], [8.64, 8.39, 2.24], [0.65, 2.29, 4.42], [10.02, 3.59, 2.09], [8.82, 8.18, 4.98], [7.64, 1.36, 5.55], [1.29, 1.97, 7.31], [1.22, 1.21, 1.75], [1.12, 8.42, 5.5], [8.9, 8.21, 7.91], [7.72, 1.62, 0.41], [10.08, 10.23, 3.65], [2.52, 0.09, 4.1], [6.48, 2.66, 8.45], [0.37, 6.84, 1.53], [8.77, 9.55, 10.26], [9.1, 2.78, 7.59], [0.72, 9.83, 8.87], [10.37, 5.89, 4.08], [9.86, 0.08, 6.48], [2.84, 10.11, 6.87]], "B": [[3.25, 7.59, 8.37], [5.14, 1.92, 6.57], [3.39, 8.32, 2.68], [3.87, 2.38, 10.18], [5.9, 9.08, 4.64], [6.13, 7.64, 5.71], [0.77, 6.39, 9.79], [1.73, 9.82, 0.46], [8.94, 4.65, 6.19], [4.46, 5.36, 0.11], [5.29, 9.03, 0.17], [6.21, 5.12, 7.41], [7.68, 5.53, 0.63], [1.36, 5.73, 6.77], [7.17, 2.91, 3.74], [4.34, 1.39, 3.6], [4.35, 4.25, 4.55]], "Ni": [[8.51, 1.71, 2.98], [4.68, 7.26, 9.88], [6.14, 1.56, 2.54], [8.19, 5.24, 7.92], [5.13, 7.86, 1.88], [7.41, 3.73, 1.92], [3.6, 9.57, 1.08], [3.83, 1.88, 8.12], [6.62, 7.08, 7.62], [1.53, 8.99, 2.21], [4.23, 5.87, 3.39], [7.08, 3.84, 6.13], [3.25, 2.21, 5.68], [9.17, 6.42, 9.85], [2.53, 4.9, 4.99], [5.2, 0.76, 10.14], [4.95, 3.64, 2.62], [5.51, 0.32, 7.66], [7.89, 0.43, 8.2], [4.91, 9.94, 3.07], [2.09, 8.01, 10.19], [5.6, 3.17, 0.45], [0.3, 4.95, 8.43], [9.92, 6.37, 6.54], [1.85, 4.86, 2.64], [4.95, 0.29, 5.34], [2.59, 0.88, 9.91], [5.47, 2.6, 4.71], [6.96, 9.33, 6.34], [4.72, 3.86, 6.64], [3.9, 9.39, 9.07], [0.93, 4.66, 0.32], [7.06, 7.44, 0.39], [5.14, 5.95, 5.62], [6.33, 5.34, 9.53], [8.78, 3.9, 4.36], [6.45, 9.04, 9.02], [4.33, 4.01, 9.05], [2.13, 3.18, 9.41], [7.3, 10.01, 3.71], [4.24, 8.06, 4.57], [5.86, 5.61, 1.53], [2.65, 5.75, 9.39], [2.2, 7.07, 3.62], [2.92, 6.86, 6.39], [2.96, 2.95, 3.47], [4.48, 6.0, 7.89], [6.62, 9.83, 1.33], [3.27, 4.0, 0.93], [8.56, 4.07, 10.07], [2.54, 4.31, 7.36], [4.73, 8.39, 7.05], [1.18, 7.31, 8.07], [7.61, 6.08, 5.61], [6.55, 7.33, 3.76], [3.17, 6.47, 1.34], [3.86, 1.56, 1.65], [0.41, 4.14, 6.06], [6.46, 4.81, 3.92], [8.26, 5.88, 2.47]]}}, "density": {"method": "The volume that VASP's r²SCAN gave after the learned potential's quench.", "known_error": "Against 31 measured amorphous metals it was 3% high on average, and its root-mean-square error in a change was 9%.", "g_per_cm3": 11.5}, "resistivity": {"method": "Calculated by the Kubo–Greenwood formula, in r²SCAN without spin, by our plane-wave PAW DFT code, at 500 eV on a shifted 3×3×3 mesh. The formula's delta function is broadened to a half-width of 0.1 eV at 1/e of its height. The conductivity is averaged over the axes. The structure is VASP's relaxed one, with no thermal motion, so the temperature enters only by the Fermi function. Spin–orbit coupling, localisation beyond the cell, and a real sample's impurities, voids and surfaces are left out.", "known_error": "It narrowly missed our bar on 93 measured amorphous metals with under 40% of Mn, Fe and Co. It was about 10% low on average, and the root-mean-square error of the logarithm was 26% (32% among films), against 53% for one constant. By a split made afterwards, the 71 that are based on transition metals give 21% against 28%, with 83% of clearly different pairs in the right order, where our bar is 85%. All ten that measure over 300 µΩ cm came out at 0.4 to 0.7 of that. Only one of the 93 held nitrogen, and none was a boride or phosphide of an early transition metal.", "cautions": ["Some of these results are doubtful; see the notes after them."], "at_300_k_microohm_cm": 87.9, "at_other_broadenings_microohm_cm": {"0.05 eV": 82.4, "0.2 eV": 106.0, "0.4 eV": 129.0}, "notes_on_the_results": {"cautions": ["Halving or doubling the broadening changes it by over a fifth, so it isn't converged.", "Among the 16 checked alloys that were calculated at under 100 µΩ cm, one constant did nearly as well as this method (27% against 24%), and so good a conductor can need a larger cell."]}}, "density_of_states": {"method": "Our sums over the same levels, in r²SCAN without spin, by our plane-wave PAW DFT code, each broadened by exp(−x²/s²) with s = 0.15 eV, and counting both spins.", "known_error": "It wasn't checked against measurements. A measured Sommerfeld coefficient is larger than the bare one, by the electrons' coupling to vibrations and spins.", "at_the_fermi_level_per_ev_and_atom": 0.68}, "notes_on_the_results": {"caution": ["Some or all of this alloy's cells have partly unmixed, into domains about as wide as a cell. So the values can depend on the cell's size, and needn't be a uniform glass's."]}, "run_times": ["r²SCAN ground state and Kubo–Greenwood sums in our DFT code (98 atoms): 241 s on 16 vCPUs (AMD EPYC)."]}